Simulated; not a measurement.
{"formula": "CdSiAsP", "space_group": "I2_12_12_1", "property": "band gap", "method": {"name": "HSE06, without phonons or spin–orbit coupling, but for the values that name the coupling", "program": "dft", "known_error": "In our tests on 150 semiconductors to which it gave 1 to 4 eV, HSE06 missed the measured gap by 0.3 eV on average, and was up to about 1 eV too narrow in ionic ones."}, "values": {"band_gap_eV": 1.85, "gap_type": "direct", "valence_top_at": "Γ", "conduction_bottom_at": "Γ", "least_direct_gap_eV": 1.85, "band_gap_with_spin_orbit_eV": 1.83}, "structure": {"cell": {"a": 5.765, "b": 5.845, "c": 10.705}, "sites": [["Cd", "4c", 0, 0.25, 0.1172], ["Si", "4c", 0, 0.25, 0.6209], ["As", "4a", 0.2882, 0, 0.25], ["P", "4b", 0.25, 0.5486, 0]], "relaxed_in": "r²SCAN", "starting_structure": "a calculated one, made by putting other elements into a structure from the Materials Project or the Crystallography Open Database and relaxing it with the learned potential PET-OMat"}, "ground_state": {"method": "r²SCAN", "program": "dft", "energy_above_hull_meV_per_atom": 6, "band_gap_eV": 1.49, "magnetic_order": "none"}, "notes_on_the_results": {"notes": ["The gap with spin–orbit coupling is HSE06's, less the 0.02 eV that the coupling takes from the gap in r²SCAN on this structure."]}, "run_times": {"this_property": ["HSE06 single point with band energies (8 atoms, 75 k-points, bands at 5 k-points): 63 s on 16 vCPUs (AMD EPYC).", "r²SCAN+SOC single point with band energies (8 atoms, 72 k-points, with a search for the band edges): 77 s on 16 vCPUs (AMD EPYC).", "Together these used 37 vCPU-minutes.", "Of these, the runs added for a study of the band edges with spin–orbit coupling used 21 vCPU-minutes."]}}